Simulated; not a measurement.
{"series": "dissociative adsorption, as the site changes (reaction: SiCl₄(g) → SiCl₃* + Cl*; crystal: Si; face: (001)-2×1; cover of the other sites: H; site's atoms: Ge and Ge)", "what_changes": "the site", "about": "These values are gathered from the members' own records, and the series may have further members that aren't given here. A pair of members is compared in the methods that have both. The methods disagree on it if two put it in opposite orders, each by more than any stated margin, and it's otherwise too close to tell if one is within that margin. Signs are counted likewise. A percentage is null where the mean size is within the margin. Agreement between methods doesn't show that they're right.", "quantities": [{"quantity": "the barrier from the lowest earlier minimum on the surface to the saddle, in eV", "methods_and_checks": [{"for": ["at neighbouring atoms of two dimers in one row (bare Ge and bare Ge)"], "about": "Plane-wave PAW DFT on slabs in the DFT code, with no zero-point terms. A learned potential proposed the structures, r²SCAN+rVV10 converged them, and any other method is a single point on those. This sort of step missed our check against measurements. Against 3 measured activation energies of hydrides' and HCl's sticking on Si(001) and Ge(001), with zero-point terms added and the lowest of our mechanisms for each, r²SCAN+rVV10 was off by 0.33 eV on average (98% of their mean size), and too low in each. On the same structures the error was 0.26 eV (77%) in HSE06-D3(BJ), 0.21 eV (62%) in rev-vdW-DF2, 0.19 eV (57%) in RPBE. An apparent activation energy of sticking is only a rough measure of the saddle's energy from the gas. RPBE has no dispersion term, so can put a state that dispersion binds, as it does a large adsorbed molecule, far too high. The methods' agreement is therefore also counted without it."}, {"for": ["at the two atoms of one dimer (bare Ge and bare Ge)"], "about": "Plane-wave PAW DFT on slabs in the DFT code, with no zero-point terms. A learned potential proposed the structures, r²SCAN+rVV10 converged them, and any other method is a single point on those. This sort of step missed our check against measurements. Against 3 measured activation energies of hydrides' and HCl's sticking on Si(001) and Ge(001), with zero-point terms added and the lowest of our mechanisms for each, r²SCAN+rVV10 was off by 0.33 eV on average (98% of their mean size), and too low in each. On the same structures the error was 0.26 eV (77%) in HSE06-D3(BJ), 0.21 eV (62%) in rev-vdW-DF2, 0.19 eV (57%) in RPBE. An apparent activation energy of sticking is only a rough measure of the saddle's energy from the gas. RPBE has no dispersion term, so can put a state that dispersion binds, as it does a large adsorbed molecule, far too high. The methods' agreement is therefore also counted without it. A value “on a cluster” is a hybrid's on the slab, corrected to the named method on a cluster that is cut from it, and so isn't independent of that hybrid's."}], "members": [{"member": "at neighbouring atoms of two dimers in one row (bare Ge and bare Ge)", "note": "Its own record lists a doubt.", "r²SCAN+rVV10": 0.39, "HSE06-D3(BJ)": 0.36, "rev-vdW-DF2": 0.22, "RPBE": 0.44}, {"member": "at the two atoms of one dimer (bare Ge and bare Ge)", "r²SCAN+rVV10": 0.53, "HSE06-D3(BJ)": 0.52, "rev-vdW-DF2": 0.52, "RPBE": 0.64, "ωB97M-V on a cluster": 0.62}], "agreement": {"margin": 0.03, "all methods but RPBE and ωB97M-V on a cluster": {"on_each_member's_sign": {"agree": 2, "disagree": 0}, "on_each_pair's_order": {"agree": 1, "disagree": 0}}, "all methods": {"on_each_member's_sign": {"agree": 2, "disagree": 0}, "on_each_pair's_order": {"agree": 1, "disagree": 0}}, "HSE06-D3(BJ) against r²SCAN+rVV10": {"on_each_member's_sign": {"agree": 2, "disagree": 0}, "on_each_pair's_order": {"agree": 1, "disagree": 0}, "mean_difference": -0.02, "mean_absolute_difference_as_percent_of_the_mean_size": 4.3, "mean_absolute_difference_in_changes_between_members_as_percent_of_their_mean_size": 14.3}, "rev-vdW-DF2 against r²SCAN+rVV10": {"on_each_member's_sign": {"agree": 2, "disagree": 0}, "on_each_pair's_order": {"agree": 1, "disagree": 0}, "mean_difference": -0.09, "mean_absolute_difference_as_percent_of_the_mean_size": 19.6, "mean_absolute_difference_in_changes_between_members_as_percent_of_their_mean_size": 114.3}, "RPBE against r²SCAN+rVV10": {"on_each_member's_sign": {"agree": 2, "disagree": 0}, "on_each_pair's_order": {"agree": 1, "disagree": 0}, "mean_difference": 0.08, "mean_absolute_difference_as_percent_of_the_mean_size": 17.4, "mean_absolute_difference_in_changes_between_members_as_percent_of_their_mean_size": 42.9}}}, {"quantity": "the largest rise on the whole way from the reactants to the products, any desorption included, in eV", "methods_and_checks": [{"for": ["at neighbouring atoms of two dimers in one row (bare Ge and bare Ge)"], "about": "Plane-wave PAW DFT on slabs in the DFT code, with no zero-point terms. A learned potential proposed the structures, r²SCAN+rVV10 converged them, and any other method is a single point on those. This sort of step missed our check against measurements. Against 3 measured activation energies of hydrides' and HCl's sticking on Si(001) and Ge(001), with zero-point terms added and the lowest of our mechanisms for each, r²SCAN+rVV10 was off by 0.33 eV on average (98% of their mean size), and too low in each. On the same structures the error was 0.26 eV (77%) in HSE06-D3(BJ), 0.21 eV (62%) in rev-vdW-DF2, 0.19 eV (57%) in RPBE. An apparent activation energy of sticking is only a rough measure of the saddle's energy from the gas. RPBE has no dispersion term, so can put a state that dispersion binds, as it does a large adsorbed molecule, far too high. The methods' agreement is therefore also counted without it."}, {"for": ["at the two atoms of one dimer (bare Ge and bare Ge)"], "about": "Plane-wave PAW DFT on slabs in the DFT code, with no zero-point terms. A learned potential proposed the structures, r²SCAN+rVV10 converged them, and any other method is a single point on those. This sort of step missed our check against measurements. Against 3 measured activation energies of hydrides' and HCl's sticking on Si(001) and Ge(001), with zero-point terms added and the lowest of our mechanisms for each, r²SCAN+rVV10 was off by 0.33 eV on average (98% of their mean size), and too low in each. On the same structures the error was 0.26 eV (77%) in HSE06-D3(BJ), 0.21 eV (62%) in rev-vdW-DF2, 0.19 eV (57%) in RPBE. An apparent activation energy of sticking is only a rough measure of the saddle's energy from the gas. RPBE has no dispersion term, so can put a state that dispersion binds, as it does a large adsorbed molecule, far too high. The methods' agreement is therefore also counted without it. A value “on a cluster” is a hybrid's on the slab, corrected to the named method on a cluster that is cut from it, and so isn't independent of that hybrid's."}], "members": [{"member": "at neighbouring atoms of two dimers in one row (bare Ge and bare Ge)", "note": "Its own record lists a doubt.", "r²SCAN+rVV10": 0.39, "HSE06-D3(BJ)": 0.36, "rev-vdW-DF2": 0.22, "RPBE": 0.66}, {"member": "at the two atoms of one dimer (bare Ge and bare Ge)", "r²SCAN+rVV10": 0.53, "HSE06-D3(BJ)": 0.52, "rev-vdW-DF2": 0.52, "RPBE": 0.92, "ωB97M-V on a cluster": 0.62}], "agreement": {"margin": 0.03, "all methods but RPBE and ωB97M-V on a cluster": {"on_each_member's_sign": {"agree": 2, "disagree": 0}, "on_each_pair's_order": {"agree": 1, "disagree": 0}}, "all methods": {"on_each_member's_sign": {"agree": 2, "disagree": 0}, "on_each_pair's_order": {"agree": 1, "disagree": 0}}, "HSE06-D3(BJ) against r²SCAN+rVV10": {"on_each_member's_sign": {"agree": 2, "disagree": 0}, "on_each_pair's_order": {"agree": 1, "disagree": 0}, "mean_difference": -0.02, "mean_absolute_difference_as_percent_of_the_mean_size": 4.3, "mean_absolute_difference_in_changes_between_members_as_percent_of_their_mean_size": 14.3}, "rev-vdW-DF2 against r²SCAN+rVV10": {"on_each_member's_sign": {"agree": 2, "disagree": 0}, "on_each_pair's_order": {"agree": 1, "disagree": 0}, "mean_difference": -0.09, "mean_absolute_difference_as_percent_of_the_mean_size": 19.6, "mean_absolute_difference_in_changes_between_members_as_percent_of_their_mean_size": 114.3}, "RPBE against r²SCAN+rVV10": {"on_each_member's_sign": {"agree": 2, "disagree": 0}, "on_each_pair's_order": {"agree": 1, "disagree": 0}, "mean_difference": 0.33, "mean_absolute_difference_as_percent_of_the_mean_size": 71.7, "mean_absolute_difference_in_changes_between_members_as_percent_of_their_mean_size": 85.7}}}, {"quantity": "the saddle's energy from the gas, in eV", "methods_and_checks": [{"for": ["at neighbouring atoms of two dimers in one row (bare Ge and bare Ge)"], "about": "Plane-wave PAW DFT on slabs in the DFT code, with no zero-point terms. A learned potential proposed the structures, r²SCAN+rVV10 converged them, and any other method is a single point on those. This sort of step missed our check against measurements. Against 3 measured activation energies of hydrides' and HCl's sticking on Si(001) and Ge(001), with zero-point terms added and the lowest of our mechanisms for each, r²SCAN+rVV10 was off by 0.33 eV on average (98% of their mean size), and too low in each. On the same structures the error was 0.26 eV (77%) in HSE06-D3(BJ), 0.21 eV (62%) in rev-vdW-DF2, 0.19 eV (57%) in RPBE. An apparent activation energy of sticking is only a rough measure of the saddle's energy from the gas. RPBE has no dispersion term, so can put a state that dispersion binds, as it does a large adsorbed molecule, far too high. The methods' agreement is therefore also counted without it."}, {"for": ["at the two atoms of one dimer (bare Ge and bare Ge)"], "about": "Plane-wave PAW DFT on slabs in the DFT code, with no zero-point terms. A learned potential proposed the structures, r²SCAN+rVV10 converged them, and any other method is a single point on those. This sort of step missed our check against measurements. Against 3 measured activation energies of hydrides' and HCl's sticking on Si(001) and Ge(001), with zero-point terms added and the lowest of our mechanisms for each, r²SCAN+rVV10 was off by 0.33 eV on average (98% of their mean size), and too low in each. On the same structures the error was 0.26 eV (77%) in HSE06-D3(BJ), 0.21 eV (62%) in rev-vdW-DF2, 0.19 eV (57%) in RPBE. An apparent activation energy of sticking is only a rough measure of the saddle's energy from the gas. RPBE has no dispersion term, so can put a state that dispersion binds, as it does a large adsorbed molecule, far too high. The methods' agreement is therefore also counted without it. A value “on a cluster” is a hybrid's on the slab, corrected to the named method on a cluster that is cut from it, and so isn't independent of that hybrid's."}], "members": [{"member": "at neighbouring atoms of two dimers in one row (bare Ge and bare Ge)", "note": "Its own record lists a doubt.", "r²SCAN+rVV10": 0.04, "HSE06-D3(BJ)": -0.14, "rev-vdW-DF2": -0.15, "RPBE": 0.66}, {"member": "at the two atoms of one dimer (bare Ge and bare Ge)", "r²SCAN+rVV10": 0.11, "HSE06-D3(BJ)": -0.07, "rev-vdW-DF2": 0.11, "RPBE": 0.92, "ωB97M-V on a cluster": 0.05}], "agreement": {"margin": 0.03, "all methods but RPBE and ωB97M-V on a cluster": {"on_each_member's_sign": {"agree": 0, "disagree": 2}, "on_each_pair's_order": {"agree": 1, "disagree": 0}}, "all methods": {"on_each_member's_sign": {"agree": 0, "disagree": 2}, "on_each_pair's_order": {"agree": 1, "disagree": 0}}, "HSE06-D3(BJ) against r²SCAN+rVV10": {"on_each_member's_sign": {"agree": 0, "disagree": 2}, "on_each_pair's_order": {"agree": 1, "disagree": 0}, "mean_difference": -0.18, "mean_absolute_difference_as_percent_of_the_mean_size": 240.0, "mean_absolute_difference_in_changes_between_members_as_percent_of_their_mean_size": 0.0}, "rev-vdW-DF2 against r²SCAN+rVV10": {"on_each_member's_sign": {"agree": 1, "disagree": 1}, "on_each_pair's_order": {"agree": 1, "disagree": 0}, "mean_difference": -0.095, "mean_absolute_difference_as_percent_of_the_mean_size": 126.7, "mean_absolute_difference_in_changes_between_members_as_percent_of_their_mean_size": 271.4}, "RPBE against r²SCAN+rVV10": {"on_each_member's_sign": {"agree": 2, "disagree": 0}, "on_each_pair's_order": {"agree": 1, "disagree": 0}, "mean_difference": 0.715, "mean_absolute_difference_as_percent_of_the_mean_size": 953.3, "mean_absolute_difference_in_changes_between_members_as_percent_of_their_mean_size": 271.4}}}, {"quantity": "the adsorption energy, in eV", "methods_and_checks": [{"for": ["at neighbouring atoms of two dimers in one row (bare Ge and bare Ge)"], "about": "Plane-wave PAW DFT on slabs in the DFT code, with no zero-point terms. A learned potential proposed the structures, r²SCAN+rVV10 converged them, and any other method is a single point on those. This sort of step missed our check against measurements. Against 3 measured activation energies of hydrides' and HCl's sticking on Si(001) and Ge(001), with zero-point terms added and the lowest of our mechanisms for each, r²SCAN+rVV10 was off by 0.33 eV on average (98% of their mean size), and too low in each. On the same structures the error was 0.26 eV (77%) in HSE06-D3(BJ), 0.21 eV (62%) in rev-vdW-DF2, 0.19 eV (57%) in RPBE. An apparent activation energy of sticking is only a rough measure of the saddle's energy from the gas. RPBE has no dispersion term, so can put a state that dispersion binds, as it does a large adsorbed molecule, far too high. The methods' agreement is therefore also counted without it."}, {"for": ["at the two atoms of one dimer (bare Ge and bare Ge)"], "about": "Plane-wave PAW DFT on slabs in the DFT code, with no zero-point terms. A learned potential proposed the structures, r²SCAN+rVV10 converged them, and any other method is a single point on those. This sort of step missed our check against measurements. Against 3 measured activation energies of hydrides' and HCl's sticking on Si(001) and Ge(001), with zero-point terms added and the lowest of our mechanisms for each, r²SCAN+rVV10 was off by 0.33 eV on average (98% of their mean size), and too low in each. On the same structures the error was 0.26 eV (77%) in HSE06-D3(BJ), 0.21 eV (62%) in rev-vdW-DF2, 0.19 eV (57%) in RPBE. An apparent activation energy of sticking is only a rough measure of the saddle's energy from the gas. RPBE has no dispersion term, so can put a state that dispersion binds, as it does a large adsorbed molecule, far too high. The methods' agreement is therefore also counted without it. A value “on a cluster” is a hybrid's on the slab, corrected to the named method on a cluster that is cut from it, and so isn't independent of that hybrid's."}], "members": [{"member": "at neighbouring atoms of two dimers in one row (bare Ge and bare Ge)", "note": "Its own record lists a doubt.", "r²SCAN+rVV10": -0.35, "HSE06-D3(BJ)": -0.5, "rev-vdW-DF2": -0.37, "RPBE": 0.22}, {"member": "at the two atoms of one dimer (bare Ge and bare Ge)", "r²SCAN+rVV10": -0.42, "HSE06-D3(BJ)": -0.59, "rev-vdW-DF2": -0.42, "RPBE": 0.28, "ωB97M-V on a cluster": -0.56}], "agreement": {"margin": 0.03, "all methods but RPBE and ωB97M-V on a cluster": {"on_each_member's_sign": {"agree": 2, "disagree": 0}, "on_each_pair's_order": {"agree": 1, "disagree": 0}}, "all methods": {"on_each_member's_sign": {"agree": 0, "disagree": 2}, "on_each_pair's_order": {"agree": 0, "disagree": 1}}, "HSE06-D3(BJ) against r²SCAN+rVV10": {"on_each_member's_sign": {"agree": 2, "disagree": 0}, "on_each_pair's_order": {"agree": 1, "disagree": 0}, "mean_difference": -0.16, "mean_absolute_difference_as_percent_of_the_mean_size": 41.6, "mean_absolute_difference_in_changes_between_members_as_percent_of_their_mean_size": 28.6}, "rev-vdW-DF2 against r²SCAN+rVV10": {"on_each_member's_sign": {"agree": 2, "disagree": 0}, "on_each_pair's_order": {"agree": 1, "disagree": 0}, "mean_difference": -0.01, "mean_absolute_difference_as_percent_of_the_mean_size": 2.6, "mean_absolute_difference_in_changes_between_members_as_percent_of_their_mean_size": 28.6}, "RPBE against r²SCAN+rVV10": {"on_each_member's_sign": {"agree": 0, "disagree": 2}, "on_each_pair's_order": {"agree": 0, "disagree": 1}, "mean_difference": 0.635, "mean_absolute_difference_as_percent_of_the_mean_size": 164.9, "mean_absolute_difference_in_changes_between_members_as_percent_of_their_mean_size": 185.7}}}, {"quantity": "the reaction energy, in eV", "methods_and_checks": [{"for": ["at neighbouring atoms of two dimers in one row (bare Ge and bare Ge)"], "about": "Plane-wave PAW DFT on slabs in the DFT code, with no zero-point terms. A learned potential proposed the structures, r²SCAN+rVV10 converged them, and any other method is a single point on those. This sort of step missed our check against measurements. Against 3 measured activation energies of hydrides' and HCl's sticking on Si(001) and Ge(001), with zero-point terms added and the lowest of our mechanisms for each, r²SCAN+rVV10 was off by 0.33 eV on average (98% of their mean size), and too low in each. On the same structures the error was 0.26 eV (77%) in HSE06-D3(BJ), 0.21 eV (62%) in rev-vdW-DF2, 0.19 eV (57%) in RPBE. An apparent activation energy of sticking is only a rough measure of the saddle's energy from the gas. RPBE has no dispersion term, so can put a state that dispersion binds, as it does a large adsorbed molecule, far too high. The methods' agreement is therefore also counted without it."}, {"for": ["at the two atoms of one dimer (bare Ge and bare Ge)"], "about": "Plane-wave PAW DFT on slabs in the DFT code, with no zero-point terms. A learned potential proposed the structures, r²SCAN+rVV10 converged them, and any other method is a single point on those. This sort of step missed our check against measurements. Against 3 measured activation energies of hydrides' and HCl's sticking on Si(001) and Ge(001), with zero-point terms added and the lowest of our mechanisms for each, r²SCAN+rVV10 was off by 0.33 eV on average (98% of their mean size), and too low in each. On the same structures the error was 0.26 eV (77%) in HSE06-D3(BJ), 0.21 eV (62%) in rev-vdW-DF2, 0.19 eV (57%) in RPBE. An apparent activation energy of sticking is only a rough measure of the saddle's energy from the gas. RPBE has no dispersion term, so can put a state that dispersion binds, as it does a large adsorbed molecule, far too high. The methods' agreement is therefore also counted without it. A value “on a cluster” is a hybrid's on the slab, corrected to the named method on a cluster that is cut from it, and so isn't independent of that hybrid's."}], "members": [{"member": "at neighbouring atoms of two dimers in one row (bare Ge and bare Ge)", "note": "Its own record lists a doubt.", "r²SCAN+rVV10": -1.97, "HSE06-D3(BJ)": -2.27, "rev-vdW-DF2": -1.93, "RPBE": -1.1}, {"member": "at the two atoms of one dimer (bare Ge and bare Ge)", "r²SCAN+rVV10": -1.83, "HSE06-D3(BJ)": -2.08, "rev-vdW-DF2": -1.62, "RPBE": -0.8, "ωB97M-V on a cluster": -1.98}], "agreement": {"margin": 0.03, "all methods but RPBE and ωB97M-V on a cluster": {"on_each_member's_sign": {"agree": 2, "disagree": 0}, "on_each_pair's_order": {"agree": 1, "disagree": 0}}, "all methods": {"on_each_member's_sign": {"agree": 2, "disagree": 0}, "on_each_pair's_order": {"agree": 1, "disagree": 0}}, "HSE06-D3(BJ) against r²SCAN+rVV10": {"on_each_member's_sign": {"agree": 2, "disagree": 0}, "on_each_pair's_order": {"agree": 1, "disagree": 0}, "mean_difference": -0.275, "mean_absolute_difference_as_percent_of_the_mean_size": 14.5, "mean_absolute_difference_in_changes_between_members_as_percent_of_their_mean_size": 35.7}, "rev-vdW-DF2 against r²SCAN+rVV10": {"on_each_member's_sign": {"agree": 2, "disagree": 0}, "on_each_pair's_order": {"agree": 1, "disagree": 0}, "mean_difference": 0.125, "mean_absolute_difference_as_percent_of_the_mean_size": 6.6, "mean_absolute_difference_in_changes_between_members_as_percent_of_their_mean_size": 121.4}, "RPBE against r²SCAN+rVV10": {"on_each_member's_sign": {"agree": 2, "disagree": 0}, "on_each_pair's_order": {"agree": 1, "disagree": 0}, "mean_difference": 0.95, "mean_absolute_difference_as_percent_of_the_mean_size": 50.0, "mean_absolute_difference_in_changes_between_members_as_percent_of_their_mean_size": 114.3}}}]}